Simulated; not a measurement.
{"formula": "CsCdUI6", "space_group": "P312", "property": "magnetic ground state among collinear orders", "method": {"name": "r²SCAN+U (U = 1 eV on uranium)", "program": "dft", "known_error": "On oxides and halides of Ce and uranium we have tested it on only two measured magnets, which are too few to give its error."}, "notes": ["The moments are spins alone, and a site's is that within a sphere whose radius is about 0.4 of its atom's shortest bond.", "The values with spin–orbit coupling rest on a further run, with no atom moved and the spins started along c. All the others leave it out. A small change in an actinide's spin doesn't show that the coupling matters little.", "The moments on uranium are the spins alone, without the orbital moment, which opposes the spin and is usually as large or larger. The real moments on uranium, and their order, may be quite different, or they may vanish.", "In our tests on UO₂, CeO₂ and CeF₃, the gap in r²SCAN+U was about 1 to 3 eV too narrow (against the measured gaps in Chen and Kaltsoyannis, J. Phys. Chem. C 126, 11426, 2022; Lukens et al., Chemical Science, 2023; and Itoh et al., Journal of Luminescence, 2009).", "With spin–orbit coupling a gap in r²SCAN+U is usually too narrow, so it needn't be nearer the real one than the gap without."], "caution": "Some of these results are doubtful; see the notes after them.", "structure": {"cell": {"a": 7.926, "c": 8.707}, "sites": [["Cs", "1a", 0, 0, 0], ["Cd", "1d", "1/3", "2/3", 0.5], ["U", "1f", "2/3", "1/3", 0.5], ["I", "6l", 0.013, 0.3719, 0.2956]], "relaxed_in": "r²SCAN+U (U = 1 eV on uranium)", "starting_structure": "a calculated one from the Alexandria database"}, "values": {"magnetic_order": "ferromagnetic", "kind_of_order_is_decided_in_this_method": false, "net_moment_μB_per_formula_unit": 3.0, "magnetisation_T": 0.074, "site_moments_μB": {"U": 2.86}, "with_spin_orbit": {"sizes_of_spin_moments_μB": {"U": 2.75}, "net_spin_moment_μB_per_formula_unit": 2.9}, "without_it_on_the_same_k_points": {"sizes_of_spin_moments_μB": {"U": 2.86}, "net_spin_moment_μB_per_formula_unit": 3.0}, "list_of_orders": [{"order": "parallel spins", "energy_meV_per_magnetic_atom": 0}, {"order": "spins opposed in none of the U–U pairs at 7.93 Å and all at 8.71 Å", "energy_meV_per_magnetic_atom": 0.1}, {"order": "spins opposed in 2/3 of the U–U pairs at 7.93 Å and all at 8.71 Å", "energy_meV_per_magnetic_atom": 0.3}, {"order": "spins opposed in 2/3 of the U–U pairs at 7.93 Å and none at 8.71 Å", "energy_meV_per_magnetic_atom": 0.3}]}, "ground_state": {"method": "r²SCAN+U", "program": "dft", "energy_above_hull_meV_per_atom": 31}, "notes_on_the_results": {"notes": ["By their coarse meshes of k-points, the list's energies can be several meV off.", "The magnetic order is undecided, since the lowest states are too close to rank with confidence. One of them has opposed spins and no net moment, and the values are for another. The spins lie 7.9 Å or more apart and hardly couple, so they would be paramagnetic at all but the lowest temperatures.", "This is the lowest state found from five collinear starts. The list's distances and energies, per U, are from rougher runs with fewer k-points, on the structure relaxed from parallel spins. With the full k-points, and relaxed only where that promised a gain, the best other state lies within 0.1 meV per U of it. In the rougher runs, an opposed order at +0.3 meV per U has a gap in r²SCAN+U that is 0.06 eV wider than parallel spins'. The list leaves out the state without moments, which lies at +3102.", "The electrons with a U may settle in several states, and this is the lowest that a search found in this cell."]}}